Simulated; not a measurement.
{"material": "Cr(110) on Sr-ended SrZrO₃(010) (orthorhombic perovskite structure)", "family": "metal films on oxides and halides", "design": {"metal": "Cr(110)", "substrate": "SrZrO3(010):Sr"}, "interface": "Cr(110) on Sr-ended SrZrO₃(010) (orthorhombic perovskite structure)", "metal_structure": "bcc", "model": "A clean film on a clean face, at 0 K. It is strained to a common cell with at least six of its atoms to a layer, and never to a smaller one or a multiple of that, even where the two lattices match, so it usually meets the face at many different sites. The work of adhesion is the work to part them, or twice the metal's surface energy if that is less. The contact angle follows from it by the Young–Dupré equation.", "method": "r²SCAN+rVV10 with PAW at 450 eV, in our DFT code. The learned potential PET-MAD searched for the face's reconstruction and the film's placing, and DFT relaxed the lowest that it found, with the ceramic's lower half held and the film's outer layers rigid. There is no dipole correction. Each material's crystal and surface energy, and an insulator's band edges, were calculated once beforehand, and aren't among this design's timed runs.", "check_against_measurements": {"summary": "The work of adhesion was compared with published wetting, mostly read at second hand (Harding 1970, Ogino 1973, Li 1992, Gladkikh 2015, and others). Nearly all is of liquid drops, whose works were divided by 0.78, the median ratio of the liquids' measured tensions to the calculated surface energies. On 46 pairs, changes were 0.73 J/m² off, against 0.84 for predicting none, but changes of substrate alone were no better than predicting none, and Fe, Co and Ni on silica came out about 1 J/m² too low. So the least change is supported only for a change of metal. A single contact angle, fitted to all pairs, does better, at 0.60. Pairs that reacted in the laboratory were left out, though some are allowed here, such as Ti on MgO. The angle was not scored, and the height and the barrier are unchecked. Three pairs that were found later, on Y₂O₃ and BaTiO₃, were missed by 0.4 to 0.6 J/m², and leave those figures nearly as they are. Only 16 of the listed crystals were compared, so the rest are unchecked, as are films of Sb, Bi and compounds.", "properties": {"work of adhesion": {"bar": "missed, with an error in a change of 0.73 J/m² where at most 0.45 was allowed, and 73% of signs right where 80% were needed", "least_change_taken_as_resolved": "0.8 J/m²"}}, "failed": {"a work of adhesion's change between two substrates": "an error in a change of 0.68 J/m², against a bar of 0.45 and 0.60 for predicting no change"}}, "warnings": ["This face's ending names its highest atoms, or an ionic crystal's highest cation, which needn't make up its whole outer plane.", "This method makes chromium far too magnetic, with 2.4 to 2.8 μB inside test films and a lattice constant of 2.945 Å in our DFT code, and 2.7 μB and 2.950 Å for the crystal in VASP, against a measured 0.62 μB and 2.884 Å (as quoted by Harris-Lee et al. 2021, arXiv:2103.02532). Held nonmagnetic, in cells of other strains, its surface energy was a quarter higher, and its work to part about 0.1 J/m² higher on three oxides and 1.0 higher on one nitride. So its values needn't be real chromium's.", "The pair was screened for reactions by a potential with no spin, which can miss this metal's."], "work_of_adhesion_J_per_m2": 1.13, "work_to_part_J_per_m2": 1.13, "work_to_part_before_sides_relax_J_per_m2": 1.9, "work_to_part_by_PET_MAD_J_per_m2": 1.01, "given_back_as_sides_relax_J_per_m2": {"film": 0.55, "ceramic": 0.22}, "contact_angle_degrees": 130, "metal_surface_energy_J_per_m2": 3.13, "ceramic_surface_energy_mean_of_both_faces_J_per_m2": 1.45, "first_layer_above_highest_ceramic_atom_angstrom": 2.39, "first_layer_to_nearest_ceramic_atom": {"Cr–Sr": {"least_angstrom": 3.04, "mean_angstrom": 3.22, "film_atoms": 16, "film_atoms_near_the_least": 14, "near_means_within_angstrom": 0.35}, "Cr–O": {"least_angstrom": 1.99, "mean_angstrom": 2.95, "film_atoms": 16, "film_atoms_near_the_least": 6, "near_means_within_angstrom": 0.35}, "Cr–Zr": {"least_angstrom": 4.07, "mean_angstrom": 4.75, "film_atoms": 16, "film_atoms_near_the_least": 6, "near_means_within_angstrom": 0.35}}, "in_the_top_angstrom_of_a_cell_of_the_bare_face": "2 O and 2 Sr", "area_angstrom2": 100.9, "film_principal_strains": [0.0401, -0.0112], "angle_as_laid_between_film_shortest_in_plane_bond_and_face_shortest_repeat_degrees": 33.9, "k_mesh": [4, 2, 1], "electron_barrier_with_HSE06_edges_eV": 1.35, "ceramic_HSE06_gap_on_its_mesh_eV": 5.34, "barrier_range_over_the_middle_atoms_eV": 0.73, "barrier_definition": "The bulk's HSE06 conduction edge, lined up on the electrostatic potential at the slab's middle atoms, less the slab's r²SCAN+rVV10 Fermi level. The range is the span of those atoms' line-ups. That span is between single sites of a thin, relaxed slab, and isn't the mean's error. In 173 test designs the innermost atoms alone moved the mean by at most about 0.25 eV.", "bulk_HSE06_and_r2SCAN_edges_seconds_on_16_CPUs": 61, "crystals": ["SrZrO₃ is indexed in Pnma, with a = 5.824 Å, b = 8.187 Å, c = 5.776 Å, as DFT relaxed it. It started from the Crystallography Open Database's entry 1528398, which PET-MAD relaxed first."], "structure_relaxed_by_PET_MAD": {"cell_angstrom": [[0.0, 5.824, 0.0], [-17.328, 0.0, 0.0], [0.0, 0.0, 25.727]], "elements": ["Sr", "Sr", "Sr", "Sr", "Sr", "Sr", "O", "O", "O", "O", "O", "O", "O", "O", "O", "O", "O", "O", "Zr", "Zr", "Zr", "Zr", "Zr", "Zr", "O", "O", "O", "O", "O", "O", "Sr", "Sr", "Sr", "Sr", "Sr", "Sr", "O", "O", "O", "O", "O", "O", "O", "O", "O", "O", "O", "O", "Zr", "Zr", "Zr", "Zr", "Zr", "Zr", "O", "O", "O", "O", "O", "O", "Cr", "Cr", "Cr", "Cr", "Cr", "Cr", "Cr", "Cr", "Cr", "Cr", "Cr", "Cr", "Cr", "Cr", "Cr", "Cr", "Cr", "Cr", "Cr", "Cr", "Cr", "Cr", "Cr", "Cr", "Cr", "Cr", "Cr", "Cr", "Cr", "Cr", "Cr", "Cr", "Cr", "Cr", "Cr", "Cr", "Cr", "Cr", "Cr", "Cr", "Cr", "Cr", "Cr", "Cr", "Cr", "Cr", "Cr", "Cr", "Cr", "Cr", "Cr", "Cr", "Cr", "Cr", "Cr", "Cr", "Cr", "Cr", "Cr", "Cr", "Cr", "Cr", "Cr", "Cr"], "positions_angstrom": [[-8.721, 5.759, 11.691], [-2.8, 5.768, 11.657], [-14.306, 5.777, 11.689], [-11.686, 2.861, 11.69], [-5.863, 2.855, 11.657], [0.058, 2.847, 11.692], [-8.504, 2.589, 11.92], [-2.465, 3.142, 11.932], [-14.502, 3.112, 11.914], [-6.198, 0.23, 11.932], [-0.16, -0.324, 11.919], [-11.484, 0.199, 11.916], [-9.851, 1.197, 9.868], [-4.199, 1.379, 10.14], [-15.696, 1.232, 10.072], [-10.298, 4.143, 10.072], [-4.465, 4.292, 10.141], [-16.14, 4.111, 9.87], [-8.692, 2.879, 9.827], [-2.892, 2.965, 9.859], [-14.503, 2.928, 9.823], [-11.491, 5.84, 9.823], [-5.774, 5.877, 9.857], [-17.303, 5.792, 9.826], [-7.383, 4.524, 9.708], [-1.64, 4.569, 9.486], [-13.157, 4.536, 9.682], [-7.022, 1.659, 9.487], [-1.281, 1.612, 9.71], [-12.834, 1.624, 9.686], [-8.625, 0.181, 7.75], [-2.849, 0.181, 7.75], [-14.401, 0.181, 7.75], [-5.815, 3.093, 7.75], [-0.039, 3.093, 7.75], [-11.591, 3.093, 7.75], [-9.099, 2.802, 7.75], [-3.323, 2.802, 7.75], [-14.875, 2.802, 7.75], [-11.118, 5.714, 7.75], [-5.341, 5.714, 7.75], [-16.894, 5.714, 7.75], [-7.12, 1.547, 6.087], [-1.344, 1.547, 6.087], [-12.896, 1.547, 6.087], [-7.321, 4.459, 6.086], [-1.545, 4.459, 6.086], [-13.097, 4.459, 6.086], [-11.49, 0.031, 5.811], [-5.714, 0.031, 5.811], [-17.266, 0.031, 5.811], [-8.726, 2.943, 5.811], [-2.95, 2.943, 5.811], [-14.502, 2.943, 5.811], [-10.257, 4.221, 5.501], [-4.481, 4.221, 5.501], [-16.033, 4.221, 5.501], [-9.96, 1.309, 5.5], [-4.184, 1.309, 5.5], [-15.736, 1.309, 5.5], [-11.37, 5.996, 13.825], [-6.045, 6.013, 13.806], [-2.196, 6.343, 14.521], [-15.167, 6.362, 14.509], [-10.829, 9.267, 14.51], [-6.473, 9.263, 14.52], [-2.618, 8.926, 13.809], [-14.619, 8.906, 13.82], [-12.992, 7.709, 14.486], [-8.637, 8.448, 13.815], [-4.304, 7.715, 14.422], [-0.018, 7.609, 14.528], [-12.997, 4.802, 14.486], [-8.657, 4.7, 14.53], [-4.36, 4.798, 14.422], [-0.029, 5.537, 13.813], [-12.97, 6.249, 16.299], [-8.663, 6.321, 16.256], [-4.368, 6.252, 16.278], [-0.008, 6.291, 16.258], [-13.026, 9.162, 16.302], [-8.657, 9.204, 16.259], [-4.3, 9.164, 16.275], [-0.005, 9.233, 16.257], [-10.778, 7.739, 16.206], [-6.54, 7.74, 16.206], [-2.165, 7.762, 16.238], [-15.175, 7.761, 16.239], [-10.82, 4.847, 16.241], [-6.502, 4.852, 16.236], [-2.129, 4.825, 16.206], [-15.22, 4.828, 16.206], [-10.834, 6.278, 18.144], [-6.502, 6.278, 18.144], [-2.17, 6.278, 18.144], [-15.166, 6.278, 18.144], [-10.834, 9.19, 18.144], [-6.502, 9.19, 18.144], [-2.17, 9.19, 18.144], [-15.166, 9.19, 18.144], [-13.0, 7.734, 18.144], [-8.668, 7.734, 18.144], [-4.336, 7.734, 18.144], [-0.004, 7.734, 18.144], [-13.0, 4.822, 18.144], [-8.668, 4.822, 18.144], [-4.336, 4.822, 18.144], [-0.004, 4.822, 18.144], [-13.0, 6.278, 20.227], [-8.668, 6.278, 20.227], [-4.336, 6.278, 20.227], [-0.004, 6.278, 20.227], [-13.0, 9.19, 20.227], [-8.668, 9.19, 20.227], [-4.336, 9.19, 20.227], [-0.004, 9.19, 20.227], [-10.834, 7.734, 20.227], [-6.502, 7.734, 20.227], [-2.17, 7.734, 20.227], [-15.166, 7.734, 20.227], [-10.834, 4.822, 20.227], [-6.502, 4.822, 20.227], [-2.17, 4.822, 20.227], [-15.166, 4.822, 20.227]]}, "structure_relaxed_by_DFT": {"cell_angstrom": [[0.0, 5.824, 0.0], [-17.328, 0.0, 0.0], [0.0, 0.0, 25.727]], "elements": ["Sr", "Sr", "Sr", "Sr", "Sr", "Sr", "O", "O", "O", "O", "O", "O", "O", "O", "O", "O", "O", "O", "Zr", "Zr", "Zr", "Zr", "Zr", "Zr", "O", "O", "O", "O", "O", "O", "Sr", "Sr", "Sr", "Sr", "Sr", "Sr", "O", "O", "O", "O", "O", "O", "O", "O", "O", "O", "O", "O", "Zr", "Zr", "Zr", "Zr", "Zr", "Zr", "O", "O", "O", "O", "O", "O", "Cr", "Cr", "Cr", "Cr", "Cr", "Cr", "Cr", "Cr", "Cr", "Cr", "Cr", "Cr", "Cr", "Cr", "Cr", "Cr", "Cr", "Cr", "Cr", "Cr", "Cr", "Cr", "Cr", "Cr", "Cr", "Cr", "Cr", "Cr", "Cr", "Cr", "Cr", "Cr", "Cr", "Cr", "Cr", "Cr", "Cr", "Cr", "Cr", "Cr", "Cr", "Cr", "Cr", "Cr", "Cr", "Cr", "Cr", "Cr", "Cr", "Cr", "Cr", "Cr", "Cr", "Cr", "Cr", "Cr", "Cr", "Cr", "Cr", "Cr", "Cr", "Cr", "Cr", "Cr"], "positions_angstrom": [[-8.708, 5.711, 11.577], [-2.765, 5.754, 11.636], [-14.318, 5.778, 11.685], [-11.674, 2.866, 11.686], [-5.899, 2.842, 11.635], [0.044, 2.8, 11.577], [-8.488, 2.546, 11.882], [-2.417, 3.169, 11.891], [-14.447, 3.162, 11.913], [-6.248, 0.257, 11.891], [-0.177, -0.366, 11.882], [-11.545, 0.25, 11.913], [-9.857, 1.184, 9.838], [-4.188, 1.359, 10.151], [-15.685, 1.227, 10.083], [-10.308, 4.139, 10.083], [-4.477, 4.271, 10.151], [-16.135, 4.096, 9.838], [-8.692, 2.862, 9.828], [-2.892, 2.959, 9.864], [-14.484, 2.93, 9.829], [-11.508, 5.842, 9.829], [-5.772, 5.871, 9.864], [-17.301, 5.774, 9.828], [-7.378, 4.507, 9.683], [-1.638, 4.561, 9.461], [-13.164, 4.548, 9.658], [-7.026, 1.649, 9.461], [-1.287, 1.594, 9.683], [-12.829, 1.635, 9.658], [-8.625, 0.181, 7.75], [-2.849, 0.181, 7.75], [-14.401, 0.181, 7.75], [-5.815, 3.093, 7.75], [-0.039, 3.093, 7.75], [-11.591, 3.093, 7.75], [-9.099, 2.802, 7.75], [-3.323, 2.802, 7.75], [-14.875, 2.802, 7.75], [-11.118, 5.714, 7.75], [-5.341, 5.714, 7.75], [-16.894, 5.714, 7.75], [-7.12, 1.547, 6.087], [-1.344, 1.547, 6.087], [-12.896, 1.547, 6.087], [-7.321, 4.459, 6.086], [-1.545, 4.459, 6.086], [-13.097, 4.459, 6.086], [-11.49, 0.031, 5.811], [-5.714, 0.031, 5.811], [-17.266, 0.031, 5.811], [-8.726, 2.943, 5.811], [-2.95, 2.943, 5.811], [-14.502, 2.943, 5.811], [-10.257, 4.221, 5.501], [-4.481, 4.221, 5.501], [-16.033, 4.221, 5.501], [-9.96, 1.309, 5.5], [-4.184, 1.309, 5.5], [-15.736, 1.309, 5.5], [-10.988, 6.24, 13.903], [-6.357, 6.213, 13.878], [-2.174, 6.328, 14.572], [-15.167, 6.329, 14.564], [-10.826, 9.241, 14.565], [-6.491, 9.241, 14.572], [-2.308, 9.125, 13.878], [-15.005, 9.152, 13.902], [-12.983, 7.733, 14.567], [-8.672, 7.994, 13.884], [-4.354, 7.724, 14.514], [0.009, 7.852, 14.517], [-13.011, 4.821, 14.567], [-8.674, 4.94, 14.518], [-4.311, 4.812, 14.514], [0.007, 5.082, 13.884], [-12.984, 6.305, 16.548], [-8.666, 6.356, 16.448], [-4.354, 6.301, 16.527], [-0.002, 6.32, 16.501], [-13.009, 9.217, 16.548], [-8.663, 9.232, 16.501], [-4.312, 9.213, 16.527], [0.0, 9.268, 16.448], [-10.791, 7.75, 16.482], [-6.529, 7.748, 16.483], [-2.163, 7.79, 16.511], [-15.172, 7.793, 16.514], [-10.821, 4.881, 16.514], [-6.502, 4.878, 16.511], [-2.136, 4.836, 16.483], [-15.202, 4.838, 16.482], [-10.831, 6.316, 18.58], [-6.499, 6.316, 18.58], [-2.167, 6.316, 18.58], [-15.163, 6.316, 18.58], [-10.831, 9.228, 18.58], [-6.499, 9.228, 18.58], [-2.167, 9.228, 18.58], [-15.163, 9.228, 18.58], [-12.997, 7.772, 18.58], [-8.665, 7.772, 18.58], [-4.333, 7.772, 18.58], [-0.001, 7.772, 18.58], [-12.997, 4.859, 18.58], [-8.665, 4.859, 18.58], [-4.333, 4.859, 18.58], [-0.001, 4.859, 18.58], [-12.997, 6.316, 20.663], [-8.665, 6.316, 20.663], [-4.333, 6.316, 20.663], [-0.001, 6.316, 20.663], [-12.997, 9.228, 20.663], [-8.665, 9.228, 20.663], [-4.333, 9.228, 20.663], [-0.001, 9.228, 20.663], [-10.831, 7.772, 20.663], [-6.499, 7.772, 20.663], [-2.167, 7.772, 20.663], [-15.163, 7.772, 20.663], [-10.831, 4.859, 20.663], [-6.499, 4.859, 20.663], [-2.167, 4.859, 20.663], [-15.163, 4.859, 20.663]]}, "run_times": ["search of a film's placings with PET-MAD (124 atoms): 97 s on 16 vCPUs (AMD EPYC).", "r²SCAN+rVV10 relaxation of a slab in our DFT code (124 atoms): 716 s on 60 vCPUs (AMD EPYC).", "r²SCAN+rVV10 relaxation of a slab in our DFT code, 5 runs (60 to 64 atoms): 76 to 551 s each on 16 vCPUs (AMD EPYC).", "r²SCAN+rVV10 levels of a slab in our DFT code (124 atoms): 145 s on 60 vCPUs (Intel Xeon)."]}